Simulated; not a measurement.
{"formula": "K6Si2OS6", "space_group": "P2_1/c", "property": "band gap under pressure", "method": {"name": "r²SCAN+rVV10, from cells of slightly less and more volume with the shape and atoms relaxed, at 0 K", "program": "dft", "known_error": "In our tests of r²SCAN on nine mostly stiff crystals without moments, the gap's dE/d ln V was on average 1.0 eV from the measured one and its dE/dP 7 meV per GPa, though a soft crystal's error per GPa can be many times that."}, "notes": ["The remaining notes are on the crystal's structure and ground state.", "The gap in r²SCAN+rVV10 is typically 20 to 30% too narrow, by our tests."], "values": {"gap_slope_with_pressure_meV_per_GPa": 179, "gap_slope_with_log_volume_eV": -4.47, "least_direct_gap_slope_with_log_volume_eV": -4.47, "hydrostatic_bulk_modulus_GPa": 24.9}, "structure": {"cell": {"a": 8.623, "b": 11.625, "c": 8.285, "beta": 111.44}, "sites": [["K", "4e", 0.0494, 0.2195, 0.6916], ["K", "4e", 0.2692, 0.5629, 0.2821], ["K", "4e", 0.4954, 0.1707, 0.4892], ["Si", "4e", 0.1851, 0.5106, 0.6508], ["O", "2a", 0, 0, 0], ["S", "4e", 0.1623, 0.0237, 0.3925], ["S", "4e", 0.259, 0.682, 0.6312], ["S", "4e", 0.3313, 0.1161, 0.0885]], "relaxed_in": "r²SCAN+rVV10", "starting_structure": "a calculated one from the Materials Project"}, "ground_state": {"method": "r²SCAN+rVV10", "program": "dft", "energy_above_hull_meV_per_atom": 0, "band_gap_eV": 3.84, "magnetic_order": "none"}, "notes_on_the_results": {"notes": ["With 2% less and more volume (steps of 0.02 in ln V), and the shape and atoms relaxed, the pressure changes by +0.53 and −0.47 GPa, which is a bulk modulus of 24.9 GPa. Each 1% of volume changes a by 0.42%, b by 0.32% and c by 0.36%, and the angles too.", "The r²SCAN+rVV10 gap changes by +89 meV when squeezed and by −90 meV when stretched, so dE/d ln V is −4.47 eV and dE/dP is 179.4 meV per GPa.", "The gap stays direct, so the least direct gap has nearly the same slope."]}, "run_times": {"this_property": ["r²SCAN+rVV10 relaxation in a fixed cell, 7 runs (30 atoms, 48 k-points): from 26 s (3 steps) to 40 s (5 steps) on 16 vCPUs (AMD EPYC), summing to 4.0 min.", "r²SCAN+rVV10 single point with band energies, 3 runs (30 atoms, 12 k-points, bands at 22 k-points): 12 to 22 s each on 16 vCPUs (AMD EPYC), summing to 47 s.", "Together these used 77 vCPU-minutes."]}}